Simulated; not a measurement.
{"formula": "Na2CeScCl8", "space_group": "P2/m", "property": "magnetic ground state among collinear orders", "method": {"name": "r²SCAN+U (U = 1 eV on Ce)", "program": "dft", "known_error": "On oxides and halides of Ce and uranium we have tested it on only two measured magnets, which are too few to give its error."}, "notes": ["The moments are spins alone, and a site's is that within a sphere whose radius is about 0.4 of its atom's shortest bond.", "The electrons with a U may settle in several states, and this is the lowest that a search found in this cell. The moment on Ce is the spin alone, without the orbital moment, which opposes the spin and is usually larger.", "In our tests on UO₂, CeO₂ and CeF₃, the gap in r²SCAN+U was about 1 to 3 eV too narrow (against the measured gaps in Chen and Kaltsoyannis, J. Phys. Chem. C 126, 11426, 2022; Lukens et al., Chemical Science, 2023; and Itoh et al., Journal of Luminescence, 2009)."], "caution": "Some of these results are doubtful; see the notes after them.", "values": {"magnetic_order": "ferromagnetic", "kind_of_order_is_decided_in_this_method": false, "net_moment_μB_per_formula_unit": 1.0, "magnetisation_T": 0.035, "site_moments_μB": {"Ce": 0.99}}, "structure": {"cell": {"a": 6.229, "b": 8.147, "c": 6.479, "beta": 92.41}, "sites": [["Na", "2i", 0, 0.262, 0], ["Ce", "1g", 0.5, 0, 0.5], ["Sc", "1h", 0.5, 0.5, 0.5], ["Cl", "2m", 0.2281, 0, 0.1648], ["Cl", "2n", 0.2536, 0.5, 0.1947], ["Cl", "4o", 0.2806, 0.2732, 0.6567]], "relaxed_in": "r²SCAN+U (U = 1 eV on Ce)", "starting_structure": "a calculated one from the Alexandria database"}, "ground_state": {"method": "r²SCAN+U", "program": "dft", "energy_above_hull_meV_per_atom": 45}, "notes_on_the_results": {"notes": ["The lowest orders that were compared lie within 1 meV per magnetic atom of each other, so in this method the crystal would order only below about 10 K, if at all, unless other pairs of spins couple more strongly.", "The magnetic order is undecided, since the lowest states are too close to rank with confidence. One of them has opposed spins and no net moment, and the values are for another.", "This is the lowest state found from nine collinear starts. With the full k-points, and relaxed only where that promised a gain, the best other state, in which the share of Ce–Ce pairs that are opposed is all at 6.23 Å, none at 6.48 Å and none at 8.15 Å, lies within 0.1 meV per Ce of it."]}}